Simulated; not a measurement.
{"series": "Be on In's site in In2O3, at each charge, as a scatterer of heat", "what_changes": "the charge", "about": "These values are gathered from the members' own records, and the series may have further members that aren't given here. A pair of members is compared in the methods that have both. The methods disagree on it if two put it in opposite orders, each by more than any stated margin, and it's otherwise too close to tell if one is within that margin. Signs are counted likewise. A percentage is null where the mean size is within the margin. Agreement between methods doesn't show that they're right.", "quantities": [{"quantity": "the thermal resistivity that 1e20 defects per cm³ add at 300 K, in m K/kW", "methods_and_checks": ["Each value is from VASP's force constants in that method, our T-matrix for one defect, and phono3py's Boltzmann equation, with our own sum over the three lowest branches. HSE06 and PBEsol take part of their force constants from r²SCAN, so the three aren't independent. Scattering by free carriers is left out, and for dopants that give them the measured added resistivity is typically four times r²SCAN's. For other impurities r²SCAN's is typically off by a factor of 1.6, either way. Both missed our pass mark of 1.5. Defects nearly always lower the conductivity, so the tally of signs says little here."], "members": [{"member": "a charge of +3", "note": "It's at 24d (0.2838, 0, 0.25). In r²SCAN the guest has moved 0.9 Å off the site of the In that it replaces, so it isn't a plain substitution.", "r²SCAN": 22.8, "PBEsol": 23.8}, {"member": "a charge of −1", "note": "It's at 24d (0.2838, 0, 0.25). In r²SCAN the guest has moved 0.8 Å off the site of the In that it replaces, so it isn't a plain substitution.", "r²SCAN": 14.6, "HSE06": 14.1, "PBEsol": 16.4}], "agreement": {"all methods": {"on_each_member's_sign": {"agree": 2, "disagree": 0}, "on_each_pair's_order": {"agree": 1, "disagree": 0}}, "PBEsol against r²SCAN": {"on_each_member's_sign": {"agree": 2, "disagree": 0}, "on_each_pair's_order": {"agree": 1, "disagree": 0}, "mean_difference": 1.4, "mean_absolute_difference_as_percent_of_the_mean_size": 7.5, "mean_absolute_difference_in_changes_between_members_as_percent_of_their_mean_size": 9.8}}}, {"quantity": "the fall in the conductivity, as a mean over directions, at 300 K with 1e20 defects per cm³, in per cent", "methods_and_checks": ["Each value is from VASP's force constants in that method, our T-matrix for one defect, and phono3py's Boltzmann equation, with our own sum over the three lowest branches. HSE06 and PBEsol take part of their force constants from r²SCAN, so the three aren't independent. Scattering by free carriers is left out, and for dopants that give them the measured added resistivity is typically four times r²SCAN's. For other impurities r²SCAN's is typically off by a factor of 1.6, either way. Both missed our pass mark of 1.5. Defects nearly always lower the conductivity, so the tally of signs says little here."], "members": [{"member": "a charge of +3", "note": "It's at 24d (0.2838, 0, 0.25). In r²SCAN the guest has moved 0.9 Å off the site of the In that it replaces, so it isn't a plain substitution.", "r²SCAN": 22.7, "PBEsol": 22.5}, {"member": "a charge of −1", "note": "It's at 24d (0.2838, 0, 0.25). In r²SCAN the guest has moved 0.8 Å off the site of the In that it replaces, so it isn't a plain substitution.", "r²SCAN": 15.8, "HSE06": 14.8, "PBEsol": 16.7}], "agreement": {"margin": 1.0, "all methods": {"on_each_member's_sign": {"agree": 2, "disagree": 0}, "on_each_pair's_order": {"agree": 1, "disagree": 0}}, "PBEsol against r²SCAN": {"on_each_member's_sign": {"agree": 2, "disagree": 0}, "on_each_pair's_order": {"agree": 1, "disagree": 0}, "mean_difference": 0.35, "mean_absolute_difference_as_percent_of_the_mean_size": 2.9, "mean_absolute_difference_in_changes_between_members_as_percent_of_their_mean_size": 15.9}}}, {"quantity": "the guest's mean stiffness against being moved alone, as a change in per cent from that of the atom that it replaces", "methods_and_checks": ["Each value is from VASP's force constants in that method, our T-matrix for one defect, and phono3py's Boltzmann equation, with our own sum over the three lowest branches. HSE06 and PBEsol take part of their force constants from r²SCAN, so the three aren't independent. Scattering by free carriers is left out, and for dopants that give them the measured added resistivity is typically four times r²SCAN's. For other impurities r²SCAN's is typically off by a factor of 1.6, either way. Both missed our pass mark of 1.5."], "members": [{"member": "a charge of +3", "note": "It's at 24d (0.2838, 0, 0.25). In r²SCAN the guest has moved 0.9 Å off the site of the In that it replaces, so it isn't a plain substitution.", "r²SCAN": -13.0, "PBEsol": -8.0}, {"member": "a charge of −1", "note": "It's at 24d (0.2838, 0, 0.25). In r²SCAN the guest has moved 0.8 Å off the site of the In that it replaces, so it isn't a plain substitution.", "r²SCAN": -26.0, "HSE06": -23.0, "PBEsol": -26.0}], "agreement": {"margin": 2.0, "all methods": {"on_each_member's_sign": {"agree": 2, "disagree": 0}, "on_each_pair's_order": {"agree": 1, "disagree": 0}}, "PBEsol against r²SCAN": {"on_each_member's_sign": {"agree": 2, "disagree": 0}, "on_each_pair's_order": {"agree": 1, "disagree": 0}, "mean_difference": 2.5, "mean_absolute_difference_as_percent_of_the_mean_size": 12.8, "mean_absolute_difference_in_changes_between_members_as_percent_of_their_mean_size": 38.5}}}]}